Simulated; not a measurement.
{"formula": "CuSc2NpO8", "space_group": "C2/m", "property": "electric field gradients and quadrupole couplings", "method": {"name": "r²SCAN+U (U = 3 eV on Cu)", "program": "dft", "known_error": "In our tests on 74 crystals, none a known magnet or with a U, 83 quadrupole couplings lay typically 10% from the measured ones, but small ones can be far off, and in four salts with nearly degenerate d orbitals Fe's Mössbauer splittings were mostly 1.6 to 3 times too large."}, "notes": ["The gradients are for atoms at rest. Vzz is the tensor's principal value of largest size. A coupling is the size of eQVzz/h, for the isotope's tabulated quadrupole moment Q (Stone, IAEA, INDC(NDS)-0833, 2021). A site's number counts its element's sites in the structure's order.", "Spin–orbit coupling is left out, which can move the gradients at and beside Np. In our tests it moved some heavy elements' by next to nothing, and Bi's in Bi₂Se₃ by over half.", "The remaining notes are on the crystal's structure and ground state.", "In our tests on oxides, the gap in r²SCAN with a U missed measured ones by 0.5 eV on average, and was about as often too wide as too narrow."], "caution": "Some of these results are doubtful; see the notes after them.", "structure": {"cell": {"a": 6.999, "b": 6.469, "c": 6.538, "beta": 97.32}, "sites": [["Cu", "2a", 0, 0, 0], ["Sc", "4i", 0.466, 0, 0.2271], ["Np", "2c", 0, 0, 0.5], ["O", "4g", 0, 0.2909, 0], ["O", "4h", 0, 0.3051, 0.5], ["O", "4i", 0.1724, 0, 0.2362], ["O", "4i", 0.2139, 0, 0.6988]], "relaxed_in": "r²SCAN+U (U = 3 eV on Cu)", "starting_structure": "a calculated one from the Alexandria database"}, "values": {"sites": {"Cu": {"Vzz_1e21_V_per_m2": -16.8, "asymmetry": 0.17, "Vzz_axis": "at 90° to its shortest bond (to O)", "isotope": "63Cu", "quadrupole_coupling_size_MHz": 89.2, "highest_NQR_line_MHz": 44.8}, "Sc": {"Vzz_1e21_V_per_m2": -2.82, "asymmetry": 0.13, "isotope": "45Sc", "quadrupole_coupling_size_MHz": 15.0, "highest_NQR_line_MHz": 3.21}, "Np": {"Vzz_1e21_V_per_m2": null}, "O1": {"Vzz_1e21_V_per_m2": 11.3, "asymmetry": 0.21, "isotope": "17O", "quadrupole_coupling_size_MHz": 7.01, "highest_NQR_line_MHz": 2.08}, "O2": {"Vzz_1e21_V_per_m2": 3.47, "asymmetry": 0.67, "isotope": "17O", "quadrupole_coupling_size_MHz": 2.15, "highest_NQR_line_MHz": 0.601}, "O3": {"Vzz_1e21_V_per_m2": 10.0, "asymmetry": 0.7, "isotope": "17O", "quadrupole_coupling_size_MHz": 6.2, "highest_NQR_line_MHz": 1.73}, "O4": {"Vzz_1e21_V_per_m2": 4.15, "asymmetry": 0.66, "isotope": "17O", "quadrupole_coupling_size_MHz": 2.57, "highest_NQR_line_MHz": 0.72}}}, "ground_state": {"method": "r²SCAN+U", "program": "dft", "energy_above_hull_meV_per_atom": 119, "magnetic_order": "none"}, "notes_on_the_results": {"notes": ["In 10²¹ V/m², Vzz comes out as +82.5 (asymmetry 0.21) at Np. That isn't given as a value, since the f shell may be partly filled, and this calculation can't be relied on for which of its orbitals are filled.", "By Löwdin's projections, Cu's d orbitals hold 9.16 electrons, and dxy + dx²−y² − (dxz + dyz)/2 − dz² is −0.72, with z along the axis of Vzz. These counts move charge from anions to cations, so they compare only between sites with like neighbours, and to about 0.03 electron. A positive imbalance makes Vzz more positive, but uneven p orbitals, which aren't counted, often outweigh it."]}, "run_times": {"this_property": ["r²SCAN+U single point with electric field gradients (12 atoms, 252 k-points): 39 s on 4 vCPUs (Intel Xeon).", "r²SCAN+U single point (12 atoms, 252 k-points): 50 s on 4 vCPUs (Intel Xeon).", "Together these used 5.9 vCPU-minutes."]}}